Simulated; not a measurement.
{"formula": "MgAl3SiO6(BO3)", "space_group": "Pnma", "property": "Bader charges", "method": {"name": "r²SCAN, with Bader's analysis of the density", "program": "our DFT code", "known_error": "In our tests on over 100 crystals, our DFT code's and VASP's mean charges of an element differed by 0.01 e in the median, and by about 0.3 e at most, in perchlorates, where our DFT code's match a calculation with all the electrons."}, "notes": ["A Bader charge is not an oxidation state: in a salt it's usually smaller, and in an alloy it also counts how the atoms share the space.", "Our own script averages the atoms' charges, and gives any maximum of the density on a bond between two like atoms of a non-metal or metalloid to those atoms.", "The remaining notes are on the crystal's structure and ground state.", "The gap in r²SCAN is typically 20 to 30% too narrow, by our tests."], "values": {"mean_charges_e": {"Mg": 1.77, "Al": 2.59, "Si": 3.33, "B": 2.43, "O": -1.7}, "mean_basin_volumes_Å3": {"Mg": 5.0, "Al": 3.3, "Si": 2.8, "B": 1.6, "O": 15.3}}, "structure": {"cell": {"a": 10.966, "b": 5.762, "c": 10.337}, "sites": [["Mg", "4c", 0.2186, 0.25, 0.0923], ["Al", "4a", 0, 0, 0], ["Al", "4b", 0, 0, 0.5], ["Al", "4c", 0.4476, 0.25, 0.2262], ["Si", "4c", 0.2632, 0.25, 0.4338], ["B", "4c", 0.4992, 0.25, 0.7511], ["O", "4c", 0.0031, 0.25, 0.8789], ["O", "4c", 0.0224, 0.25, 0.1187], ["O", "4c", 0.1197, 0.25, 0.4746], ["O", "4c", 0.2877, 0.25, 0.2752], ["O", "4c", 0.3995, 0.25, 0.047], ["O", "8d", 0.0015, 0.5452, 0.3193], ["O", "8d", 0.1709, 0.5222, 0.9925]], "relaxed_in": "r²SCAN", "starting_structure": "a calculated one from the Materials Project"}, "ground_state": {"method": "r²SCAN", "program": "our DFT code", "energy_above_hull_meV_per_atom": 0, "magnetic_order": "none"}, "notes_on_the_results": {"notes": ["The basins leave out 4% of the cell, where the density is under 0.001 electrons per bohr³."]}, "run_times": {"this_property": ["Our DFT code, r²SCAN single point with Bader charges (60 atoms, 60 k-points): 28 s on 16 vCPUs (AMD EPYC)."]}}